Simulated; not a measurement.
{"formula": "Bi2CoPtO8", "space_group": "Cmmm", "property": "Bader charges", "method": {"name": "r²SCAN+U (U = 2.3 eV on Co), with Bader's analysis of the density", "program": "our DFT code", "known_error": "In our tests on over 100 crystals, our DFT code's and VASP's mean charges of an element differed by 0.01 e in the median, and by about 0.3 e at most, in perchlorates, where our DFT code's match a calculation with all the electrons."}, "notes": ["Sites are numbered by element in the order of the structure's list, and are given only where an element's atoms differ by 0.05 e or more.", "A Bader charge is not an oxidation state: in a salt it's usually smaller, and in an alloy it also counts how the atoms share the space.", "Our own script averages the atoms' charges, and gives any maximum of the density on a bond between two like atoms of a non-metal or metalloid to those atoms.", "Electrons between the atoms, as in an electride, count as an atom's unless the density has a maximum there.", "The values leave out spin–orbit coupling.", "The remaining notes are on the crystal's structure and ground state.", "The ground state's two gaps alone don't show whether spin–orbit coupling has inverted the bands.", "r²SCAN+U can choose the wrong magnetic order, or give one to a crystal that really has none."], "caution": "The crystal's structure or ground state is in some doubt; see the notes after the results.", "values": {"mean_charges_e": {"Bi": 2.56, "Co": 1.51, "Pt": 1.74, "O": -1.05}, "charges_of_unlike_sites_e": {"O1": -1.11, "O2": -1.04, "O3": -1.02}, "mean_basin_volumes_Å3": {"Bi": 13.1, "Co": 9.1, "Pt": 12.6, "O": 12.3}}, "structure": {"cell": {"a": 6.598, "b": 6.66, "c": 6.672}, "sites": [["Bi", "4k", 0, 0, 0.247], ["Co", "2b", 0.5, 0, 0], ["Pt", "2c", 0.5, 0, 0.5], ["O", "4i", 0, 0.2026, 0], ["O", "4j", 0, 0.2022, 0.5], ["O", "8o", 0.3169, 0, 0.2579]], "relaxed_in": "r²SCAN+U (U = 2.3 eV on Co)", "starting_structure": "a calculated one from the Alexandria database"}, "ground_state": {"method": "r²SCAN+U", "program": "our DFT code", "energy_above_hull_meV_per_atom": 84, "magnetic_order": "antiferromagnetic"}, "notes_on_the_results": {"notes": ["The remaining notes are on the crystal's structure and ground state.", "The crystal's relaxation began in space group P2/m with 12 atoms in the primitive cell, and ended within 0.03 Å of the higher symmetry of space group Cmmm.", "The crystal comes out as a metal with its U, which suits insulators: a U favours moments, and an order of charges or orbitals that would open a gap can be missed."]}, "run_times": {"this_property": ["Our DFT code, r²SCAN+U single point with Bader charges (24 atoms, 324 k-points, spin-polarised): 53 s on 16 vCPUs (AMD EPYC)."]}}